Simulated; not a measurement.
{"formula": "BaMgAu2", "space_group": "R-3m", "property": "electric field gradients and quadrupole couplings", "method": {"name": "r²SCAN", "program": "dft", "known_error": "These runs use's own PAW data, which differ from the ground state's."}, "notes": ["The gradients are for atoms at rest. Vzz is the tensor's principal value of largest size. A coupling is the size of eQVzz/h, for the isotope's tabulated quadrupole moment Q (Stone, IAEA, INDC(NDS)-0833, 2021).", "Spin–orbit coupling is left out, which can move the gradients at and beside Au. In our tests it moved some heavy elements' by next to nothing, and Bi's in Bi₂Se₃ by over half."], "caution": "Some of these results are doubtful; see the notes after them.", "values": {"sites": {"Ba": {"Vzz_1e21_V_per_m2": -8.28, "asymmetry": 0.0, "isotope": "137Ba", "quadrupole_coupling_size_MHz": 47.2, "highest_NQR_line_MHz": 23.6}, "Mg": {"Vzz_1e21_V_per_m2": 2.56, "asymmetry": 0.0, "isotope": "25Mg", "quadrupole_coupling_size_MHz": 12.3, "highest_NQR_line_MHz": 3.69}, "Au": {"Vzz_1e21_V_per_m2": 20.8, "asymmetry": 0.0, "Vzz_axis": "along c", "isotope": "197Au", "quadrupole_coupling_size_MHz": 275, "highest_NQR_line_MHz": 138}}}, "structure": {"cell": {"a": 4.718, "c": 16.782}, "sites": [["Ba", "3a", 0, 0, 0], ["Mg", "3b", 0, 0, 0.5], ["Au", "6c", 0, 0, 0.2023]], "relaxed_in": "r²SCAN", "starting_structure": "a calculated one from the Alexandria database"}, "ground_state": {"method": "r²SCAN", "program": "dft", "energy_above_hull_meV_per_atom": 18, "magnetic_order": "none"}, "notes_on_the_results": {"notes": ["By Löwdin's projections in the DFT code, Au's d orbitals hold 9.77 electrons, and dxy + dx²−y² − (dxz + dyz)/2 − dz² is 0.00, with z along the axis of Vzz. These counts move charge from anions to cations, so they compare only between sites with like neighbours, and to about 0.03 electron. A positive imbalance makes Vzz more positive, but uneven p orbitals, which aren't counted, often outweigh it.", "The gradient at Au is less sure than the known error says. Those of linear gold(I) were 11 to 38% too small, and those of square-planar gold(III) up to 1.9 mm/s off, most of all where the measured one is near zero.", "At Ba and Mg, a coarser mesh of k-points may change the gradient by up to a quarter, or by 0.04 × 10²¹ V/m² where it is small.", "The remaining notes are on the crystal's structure and ground state.", "The crystal lies 18 meV per atom above another structure of this formula, one built by analogy with a form of BaAu₂Cd, in space group Pnma."]}, "run_times": {"this_property": ["r²SCAN single point with electric field gradients (4 atoms, 11,664 k-points): 96 s on 4 vCPUs (Intel Xeon).", "r²SCAN single point with electric field gradients on a coarser k-mesh as a check (4 atoms, 4,500 k-points): 1.7 min on 4 vCPUs (Intel Xeon).", "r²SCAN single point (4 atoms, 1,960 k-points): 24 s on 4 vCPUs (AMD EPYC).", "Together these used 15 vCPU-minutes."]}}